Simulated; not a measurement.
{"formula": "LiEu3SiO4Cl3", "space_group": "Pmna", "property": "magnetic ground state among collinear orders", "method": {"name": "r²SCAN", "program": "dft", "known_error": "On compounds whose moments are Eu's in our tests, it told rightly whether a magnet has a net moment or is an antiferromagnet in 40 of 65, gave a net moment to 25 of the 51 antiferromagnets, and gave moments to all 6 that have no magnetic order. Its competing phases and elements may have used any of our builds. Put on one zero, their energies agreed within 0.13 meV per atom in nine of ten, but about one magnetic run in fifty ended in another state."}, "notes": ["The moments are spins alone, and a site's is that within a sphere whose radius is about 0.4 of its atom's shortest bond.", "A label such as Eu1 counts that element's sites, in the structure's order.", "r²SCAN can make the volume of a compound of divalent Eu 5% too small.", "r²SCAN puts europium's filled 4f states too high, so the real gap may be much wider than r²SCAN's."], "caution": "Some of these results are doubtful; see the notes after them.", "values": {"magnetic_order": "ferromagnetic", "kind_of_order_is_decided_in_this_method": true, "net_moment_μB_per_formula_unit": 21.0, "magnetisation_T": 1.1, "site_moments_μB": {"Eu1": 6.71, "Eu2": 6.72, "Eu3": 6.76}, "list_of_orders": [{"order": "parallel spins", "energy_meV_per_magnetic_atom": 0}, {"order": "spins opposed in 1/4 of the Eu1–Eu3 pairs at 3.88 Å, 1/4 of the Eu2–Eu3 pairs at 3.98 Å, 1/4 at 4.59 Å, none of the Eu3–Eu3 pairs at 4.97 Å, 1/4 of the Eu1–Eu2 pairs at 5.76 Å and half at 6.17 Å", "energy_meV_per_magnetic_atom": 1.6}, {"order": "spins opposed in none of the Eu1–Eu3 pairs at 3.88 Å, all of the Eu2–Eu3 pairs at 3.98 Å, none at 4.59 Å, none of the Eu3–Eu3 pairs at 4.97 Å, all of the Eu1–Eu2 pairs at 5.76 Å and none at 6.17 Å", "energy_meV_per_magnetic_atom": 1.7}, {"order": "spins opposed in half of the Eu1–Eu3 pairs at 3.88 Å, half of the Eu2–Eu3 pairs at 3.98 Å, half at 4.59 Å, all of the Eu3–Eu3 pairs at 4.97 Å, all of the Eu1–Eu2 pairs at 5.76 Å and all at 6.17 Å", "energy_meV_per_magnetic_atom": 2.6}]}, "structure": {"cell": {"a": 9.404, "b": 6.969, "c": 13.546}, "sites": [["Li", "2a", 0, 0, 0], ["Li", "2b", 0.5, 0, 0], ["Eu", "4f", 0.2408, 0.5, 0], ["Eu", "4g", 0.25, 0.1684, 0.25], ["Eu", "4h", 0, 0.2774, 0.6907], ["Si", "4h", 0, 0.2931, 0.3885], ["O", "4h", 0, 0.078, 0.341], ["O", "4h", 0, 0.2765, 0.5084], ["O", "8i", 0.1391, 0.4128, 0.3504], ["Cl", "4h", 0, 0.2998, 0.1071], ["Cl", "8i", 0.1834, 0.1653, 0.8742]], "relaxed_in": "r²SCAN", "starting_structure": "a measured one from the Crystallography Open Database"}, "ground_state": {"method": "r²SCAN", "program": "dft", "energy_above_hull_meV_per_atom": 1}, "notes_on_the_results": {"notes": ["By their coarse meshes of k-points, the list's energies can be several meV off.", "The pairs that Cl bridges at over 140° are Eu–Cl–Eu at 5.76 Å (157°) and 6.17 Å (168°).", "This is the lowest state found from 70 collinear starts. The list's distances and energies, per Eu, are from rougher runs with fewer k-points, on the structure relaxed from parallel spins. With the full k-points, and relaxed only where that promised a gain, the best other state lies 1.6 meV per Eu higher. The list leaves out further states, from +1.7 up."]}}